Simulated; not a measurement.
{"pair": "B–Hg", "atomic_numbers": [5, 80], "series": ["Short-range repulsion between B and another atom", "Short-range repulsion between Hg and another atom"], "about": "The energy of two neutral atoms as they're pushed together, over that of the separate atoms in the same method. It sets how an ion scatters and slows in plasma etching, sputtering and implantation. Each value is that of the lowest electronic state found with the nuclei at rest. A real collision can be too fast to stay in that state, and can eject electrons, and in a solid the neighbours change the last few eV.", "method": "All-electron calculations in PySCF, spin-unrestricted, with scalar relativity (spin-free X2C), Gaussian nuclei, density fitting and no spin–orbit coupling. The basis is Dyall's uncontracted all-electron triple-zeta one, to which we added even-tempered diffuse functions, and d and f functions in its gaps. It has no counterpoise correction. Of the functionals, r²SCAN is the main one, and only ωB97M-V has a term for dispersion.", "search": "At each distance r²SCAN searched the spins and the numbers of filled σ, π, δ and φ orbitals, in the like double-zeta basis, with real orbitals and the symmetry C2v. It moved one electron at a time, tried the neighbouring distances' configurations and orbitals, and tried opposite spins on the two atoms. The other methods ranked up to twelve of its configurations within 2 eV of its lowest, in that basis. Its own lowest few and each of theirs were then run in the triple-zeta basis, where each method gives its lowest. They all start from r²SCAN's orbitals, so they can miss a state that it puts higher or lacks, as where Hartree–Fock would part the two spins further, or slide into another of the same symmetry. No solution's stability was tested, so one may be a saddle point, and too high. For each free atom, up to eight within 2 eV were run in every method. A d-block atom was also run from every high-spin filling of its s and d orbitals, and of their hybrids. Under about 100 eV, Hartree–Fock then made a like search of its own for the pair, and gives the lower of its two results. MP2 and CCSD(T) weren't run on that search's states.", "correlated_methods": "CCSD(T) is unrestricted MP2 in the triple-zeta basis, plus the difference between CCSD(T) and MP2 in the double-zeta one, without its highest empty orbitals. For the pair it's the lowest over the configurations that are lowest in r²SCAN, ωB97M-V or MP2. A run with an amplitude over 0.6 has broken down, and isn't counted, for the pair or for an atom. CCSD(T) also needs the same Hartree–Fock determinant in both bases. So under 100 eV it isn't given where a jump in the difference between their MP2 correlation energies suggests otherwise, as at about 0.2% of points. MP2 and CCSD(T) correlate the outer 15 of the 85 electrons, and are given only at distances where a gap still lies between those and the rest. In MP2 tests of four heavy pairs that freeze shallow shells, that raised the repulsion by up to 4% at 20 to 110 eV, and by up to 16% at a few eV.", "formulas": "ZBL, Kr–C and Molière aren't calculations of this pair. They're the general screened Coulomb formulas that simulators of sputtering and implantation use, with the last two on Firsov's screening length, as in SDTrimSP's manual (Mutzke et al., report IPP 2019-02).", "numerical_checks": "A sample of 89 pairs was searched again, about twice as widely. Atoms with open d shells are the hardest to search, and there is one such atom in 39 of those pairs, and two in 14. Of the sample's 1845 distances, the second search was over 0.05 eV lower at 5 (at worst by 0.08 eV, for Mg–La at 2.2 Å, or 4% of its energy of 2.11 eV), and the first at 4 (at worst by 0.12 eV, for Br–Zr at 2 Å, or 7.1% of its energy of -1.67 eV). At 24 test geometries of 12 pairs, a much finer grid, exact integrals on the same density, and dropping fewer nearly dependent functions each moved r²SCAN's repulsion by at most 0.004 eV, and at most 0.7%.", "lab_check": "This sort of pair hasn't been checked against measurements, which we have only for pairs of noble gases. Pairs of noble gases missed our check against 26 curves of 14 pairs, which were fitted to the scattering of fast beams between 1954 and 1974, and mostly come from one review (Leonas, Sov. Phys. Usp. 15, 266 (1973)). At the middles of those curves, from 0.4 to 78 eV, r²SCAN's closest approach is off by a mean 5.4% (the mark was 5%, the signed mean is +3.7% and the worst 13%), CCSD(T)'s by 5.4% and the ZBL formula's by 9.7%. In its changes between pairs, of a mean 0.61 Å, r²SCAN is off by 21% (the mark was a third), with the right sign in 219 of the 222 over 0.1 Å.", "free_atoms_in_r²SCAN": {"B": {"spin": 1, "highest_filled_level_eV": -4.58}, "Hg": {"spin": 0, "highest_filled_level_eV": -7.01}}, "energies_eV": [{"distance_Å": 0.2, "r²SCAN": 6352.0, "LDA": 6347.6, "PBE0": 6350.9, "ωB97M-V": 6351.5, "Hartree–Fock": 6349.4, "MP2": 6349.9, "CCSD(T)": 6350.2, "ZBL": 7234.3, "Kr–C": 6704.3, "Molière": 6536.0}, {"distance_Å": 0.25, "r²SCAN": 3926.9, "LDA": 3922.0, "PBE0": 3926.3, "ωB97M-V": 3927.2, "Hartree–Fock": 3926.9, "MP2": 3927.5, "CCSD(T)": 3927.7, "ZBL": 4471.2, "Kr–C": 4138.0, "Molière": 4137.4}, {"distance_Å": 0.3, "r²SCAN": 2586.0, "LDA": 2581.0, "PBE0": 2585.9, "ωB97M-V": 2586.9, "Hartree–Fock": 2588.4, "MP2": 2589.0, "CCSD(T)": 2589.2, "ZBL": 2924.2, "Kr–C": 2703.6, "Molière": 2798.2}, {"distance_Å": 0.35, "r²SCAN": 1758.4, "LDA": 1754.0, "PBE0": 1758.4, "ωB97M-V": 1759.0, "Hartree–Fock": 1760.5, "MP2": 1761.2, "CCSD(T)": 1761.3, "ZBL": 1994.4, "Kr–C": 1839.4, "Molière": 1980.6}, {"distance_Å": 0.4, "r²SCAN": 1229.9, "LDA": 1226.0, "PBE0": 1229.9, "ωB97M-V": 1230.3, "Hartree–Fock": 1231.4, "MP2": 1232.1, "CCSD(T)": 1232.2, "ZBL": 1405.5, "Kr–C": 1290.7, "Molière": 1447.5}, {"distance_Å": 0.45, "r²SCAN": 886.1, "LDA": 882.5, "PBE0": 886.1, "ωB97M-V": 886.4, "Hartree–Fock": 887.4, "MP2": 888.1, "CCSD(T)": 888.2, "ZBL": 1017.1, "Kr–C": 928.4, "Molière": 1082.7}, {"distance_Å": 0.5, "r²SCAN": 655.8, "LDA": 652.2, "PBE0": 655.7, "ωB97M-V": 656.0, "Hartree–Fock": 657.1, "MP2": 657.9, "CCSD(T)": 657.9, "ZBL": 752.1, "Kr–C": 681.7, "Molière": 823.8}, {"distance_Å": 0.6, "r²SCAN": 378.3, "LDA": 375.3, "PBE0": 378.4, "ωB97M-V": 378.9, "Hartree–Fock": 380.1, "MP2": 380.5, "CCSD(T)": 380.8, "ZBL": 433.0, "Kr–C": 386.2, "Molière": 494.5}, {"distance_Å": 0.7, "r²SCAN": 222.5, "LDA": 219.8, "PBE0": 222.4, "ωB97M-V": 222.6, "Hartree–Fock": 224.3, "MP2": 223.9, "CCSD(T)": 224.2, "ZBL": 262.5, "Kr–C": 230.4, "Molière": 306.8}, {"distance_Å": 0.8, "r²SCAN": 132.6, "LDA": 130.4, "PBE0": 132.5, "ωB97M-V": 132.6, "Hartree–Fock": 134.0, "MP2": 133.4, "CCSD(T)": 133.8, "ZBL": 165.5, "Kr–C": 142.9, "Molière": 194.7}, {"distance_Å": 0.9, "r²SCAN": 80.87, "LDA": 79.08, "PBE0": 80.89, "ωB97M-V": 80.93, "Hartree–Fock": 82.21, "MP2": 81.4, "CCSD(T)": 81.81, "ZBL": 107.4, "Kr–C": 91.31, "Molière": 125.6}, {"distance_Å": 1.0, "r²SCAN": 50.45, "LDA": 48.91, "PBE0": 50.54, "ωB97M-V": 50.55, "Hartree–Fock": 51.96, "MP2": 50.83, "CCSD(T)": 51.29, "ZBL": 71.45, "Kr–C": 59.66, "Molière": 82.04}, {"distance_Å": 1.1, "r²SCAN": 31.94, "LDA": 30.59, "PBE0": 32.1, "ωB97M-V": 32.12, "Hartree–Fock": 33.7, "MP2": 32.25, "CCSD(T)": 32.76, "ZBL": 48.5, "Kr–C": 39.66, "Molière": 54.15}, {"distance_Å": 1.2, "r²SCAN": 20.31, "LDA": 19.1, "PBE0": 20.53, "ωB97M-V": 20.57, "Hartree–Fock": 22.28, "MP2": 20.58, "CCSD(T)": 21.12, "ZBL": 33.51, "Kr–C": 26.72, "Molière": 36.04}, {"distance_Å": 1.3, "r²SCAN": 12.83, "LDA": 11.73, "PBE0": 13.08, "ωB97M-V": 13.16, "Hartree–Fock": 14.82, "MP2": 13.08, "CCSD(T)": 13.62, "ZBL": 23.53, "Kr–C": 18.19, "Molière": 24.15}, {"distance_Å": 1.4, "r²SCAN": 7.944, "LDA": 6.949, "PBE0": 8.219, "ωB97M-V": 8.346, "Hartree–Fock": 9.905, "MP2": 8.282, "CCSD(T)": 8.698, "ZBL": 16.76, "Kr–C": 12.49, "Molière": 16.28}, {"distance_Å": 1.5, "r²SCAN": 4.747, "LDA": 3.85, "PBE0": 5.03, "ωB97M-V": 5.198, "Hartree–Fock": 6.653, "MP2": 5.036, "CCSD(T)": 5.495, "ZBL": 12.1, "Kr–C": 8.63, "Molière": 11.03}, {"distance_Å": 1.6, "r²SCAN": 2.666, "LDA": 1.858, "PBE0": 2.945, "ωB97M-V": 3.148, "Hartree–Fock": 4.523, "MP2": 2.937, "CCSD(T)": 3.348, "ZBL": 8.847, "Kr–C": 5.999, "Molière": 7.509}, {"distance_Å": 1.8, "r²SCAN": 0.493, "LDA": -0.163, "PBE0": 0.738, "ωB97M-V": 0.982, "Hartree–Fock": 2.024, "MP2": 0.81, "CCSD(T)": 1.08, "ZBL": 4.889, "Kr–C": 2.937, "Molière": 3.518}, {"distance_Å": 2.0, "r²SCAN": -0.309, "LDA": -0.839, "PBE0": -0.109, "ωB97M-V": 0.14, "Hartree–Fock": 0.883, "MP2": 0.045, "CCSD(T)": 0.197, "ZBL": 2.808, "Kr–C": 1.458, "Molière": 1.669}, {"distance_Å": 2.2, "r²SCAN": -0.526, "LDA": -0.952, "PBE0": -0.369, "ωB97M-V": -0.142, "Hartree–Fock": 0.449, "MP2": -0.168, "CCSD(T)": -0.093, "ZBL": 1.665, "Kr–C": 0.732, "Molière": 0.8}], "closest_approach": {"about": "The turning point of a head-on collision with that energy in the centre-of-mass frame, by interpolating each method's energies.", "values": [{"energy_eV": 1, "distance_Å": {"r²SCAN": 1.732, "LDA": 1.662, "PBE0": 1.763, "ωB97M-V": 1.797, "Hartree–Fock": 1.968, "MP2": 1.771, "CCSD(T)": 1.812, "ZBL": 2.405, "Kr–C": 2.109, "Molière": 2.139}, "formulas'_errors_in_%_of_r²SCAN's_distance": {"ZBL": 38.9, "Kr–C": 21.8, "Molière": 23.5}, "of_the_methods_but_Hartree–Fock": {"spread_in_%_of_r²SCAN's_distance": 8.6, "against_ZBL": "all stop the atoms closer together"}}, {"energy_eV": 3, "distance_Å": {"r²SCAN": 1.581, "LDA": 1.537, "PBE0": 1.597, "ωB97M-V": 1.609, "Hartree–Fock": 1.703, "MP2": 1.596, "CCSD(T)": 1.621, "ZBL": 1.975, "Kr–C": 1.794, "Molière": 1.842}, "formulas'_errors_in_%_of_r²SCAN's_distance": {"ZBL": 25.0, "Kr–C": 13.5, "Molière": 16.6}, "of_the_methods_but_Hartree–Fock": {"spread_in_%_of_r²SCAN's_distance": 5.3, "against_ZBL": "all stop the atoms closer together"}}, {"energy_eV": 10, "distance_Å": {"r²SCAN": 1.353, "LDA": 1.331, "PBE0": 1.358, "ωB97M-V": 1.361, "Hartree–Fock": 1.398, "MP2": 1.359, "CCSD(T)": 1.369, "ZBL": 1.56, "Kr–C": 1.46, "Molière": 1.525}, "formulas'_errors_in_%_of_r²SCAN's_distance": {"ZBL": 15.4, "Kr–C": 7.9, "Molière": 12.8}, "of_the_methods_but_Hartree–Fock": {"spread_in_%_of_r²SCAN's_distance": 2.8, "against_ZBL": "all stop the atoms closer together"}}, {"energy_eV": 30, "distance_Å": {"r²SCAN": 1.114, "LDA": 1.104, "PBE0": 1.115, "ωB97M-V": 1.115, "Hartree–Fock": 1.128, "MP2": 1.116, "CCSD(T)": 1.12, "ZBL": 1.231, "Kr–C": 1.17, "Molière": 1.246}, "formulas'_errors_in_%_of_r²SCAN's_distance": {"ZBL": 10.5, "Kr–C": 5.1, "Molière": 11.8}, "of_the_methods_but_Hartree–Fock": {"spread_in_%_of_r²SCAN's_distance": 1.4, "against_ZBL": "all stop the atoms closer together"}}, {"energy_eV": 100, "distance_Å": {"r²SCAN": 0.856, "LDA": 0.853, "PBE0": 0.856, "ωB97M-V": 0.857, "Hartree–Fock": 0.859, "MP2": 0.858, "CCSD(T)": 0.859, "ZBL": 0.917, "Kr–C": 0.879, "Molière": 0.953}, "formulas'_errors_in_%_of_r²SCAN's_distance": {"ZBL": 7.1, "Kr–C": 2.7, "Molière": 11.3}, "of_the_methods_but_Hartree–Fock": {"spread_in_%_of_r²SCAN's_distance": 0.7, "against_ZBL": "all stop the atoms closer together"}}, {"energy_eV": 300, "distance_Å": {"r²SCAN": 0.643, "LDA": 0.642, "PBE0": 0.643, "ωB97M-V": 0.644, "Hartree–Fock": 0.645, "MP2": 0.645, "CCSD(T)": 0.645, "ZBL": 0.672, "Kr–C": 0.648, "Molière": 0.705}, "formulas'_errors_in_%_of_r²SCAN's_distance": {"ZBL": 4.5, "Kr–C": 0.7, "Molière": 9.6}, "of_the_methods_but_Hartree–Fock": {"spread_in_%_of_r²SCAN's_distance": 0.5, "against_ZBL": "all stop the atoms closer together"}}, {"energy_eV": 1000, "distance_Å": {"r²SCAN": 0.4311, "LDA": 0.4305, "PBE0": 0.4311, "ωB97M-V": 0.4311, "Hartree–Fock": 0.4313, "MP2": 0.4314, "CCSD(T)": 0.4314, "ZBL": 0.4527, "Kr–C": 0.4384, "Molière": 0.4643}, "formulas'_errors_in_%_of_r²SCAN's_distance": {"ZBL": 5.0, "Kr–C": 1.7, "Molière": 7.7}, "of_the_methods_but_Hartree–Fock": {"spread_in_%_of_r²SCAN's_distance": 0.2, "against_ZBL": "all stop the atoms closer together"}}, {"energy_eV": 3000, "distance_Å": {"r²SCAN": 0.2816, "LDA": 0.2814, "PBE0": 0.2816, "ωB97M-V": 0.2817, "Hartree–Fock": 0.2817, "MP2": 0.2817, "CCSD(T)": 0.2817, "ZBL": 0.2968, "Kr–C": 0.2873, "Molière": 0.2906}, "formulas'_errors_in_%_of_r²SCAN's_distance": {"ZBL": 5.4, "Kr–C": 2.0, "Molière": 3.2}, "of_the_methods_but_Hartree–Fock": {"spread_in_%_of_r²SCAN's_distance": 0.1, "against_ZBL": "all stop the atoms closer together"}}]}, "momentum_transfer_cross_section": {"about": "The classical scattering integral of 1 − cos θ over the impact area, at that energy in the centre-of-mass frame, by our own quadrature. A calculated curve counts only where it's positive, so the pair's attraction is left out. The nuclear stopping is the energy that the moving atom loses to one at rest, integrated over the impact area, and so is that area times half its loss in a head-on collision. It's for the elements' mean masses, and leaves out electronic stopping.", "values": [{"energy_eV": 100, "area_Å²": {"r²SCAN": 2.74, "LDA": 2.71, "PBE0": 2.73, "ωB97M-V": 2.73, "Hartree–Fock": 2.75, "MP2": 2.74, "CCSD(T)": 2.75, "ZBL": 3.18, "Kr–C": 2.92, "Molière": 3.39}, "formulas'_errors_in_%_of_r²SCAN's_area": {"ZBL": 16.3, "Kr–C": 6.6, "Molière": 23.9}, "nuclear_stopping": {"B on Hg": {"energy_in_the_laboratory_eV": 105, "eV_Å²": {"r²SCAN": 28.0, "ZBL": 32.5}}, "Hg on B": {"energy_in_the_laboratory_eV": 1956, "eV_Å²": {"r²SCAN": 519.0, "ZBL": 604.0}}}}, {"energy_eV": 300, "area_Å²": {"r²SCAN": 1.6, "LDA": 1.59, "PBE0": 1.6, "ωB97M-V": 1.6, "Hartree–Fock": 1.6, "MP2": 1.61, "CCSD(T)": 1.61, "ZBL": 1.77, "Kr–C": 1.64, "Molière": 1.95}, "formulas'_errors_in_%_of_r²SCAN's_area": {"ZBL": 10.7, "Kr–C": 2.5, "Molière": 21.6}, "nuclear_stopping": {"B on Hg": {"energy_in_the_laboratory_eV": 316, "eV_Å²": {"r²SCAN": 49.1, "ZBL": 54.4}}, "Hg on B": {"energy_in_the_laboratory_eV": 5867, "eV_Å²": {"r²SCAN": 912.0, "ZBL": 1010.0}}}}, {"energy_eV": 1000, "area_Å²": {"r²SCAN": 0.773, "LDA": 0.77, "PBE0": 0.773, "ωB97M-V": 0.773, "Hartree–Fock": 0.773, "MP2": 0.775, "CCSD(T)": 0.775, "ZBL": 0.844, "Kr–C": 0.789, "Molière": 0.913}, "formulas'_errors_in_%_of_r²SCAN's_area": {"ZBL": 9.2, "Kr–C": 2.1, "Molière": 18.2}, "nuclear_stopping": {"B on Hg": {"energy_in_the_laboratory_eV": 1054, "eV_Å²": {"r²SCAN": 79.0, "ZBL": 86.3}}, "Hg on B": {"energy_in_the_laboratory_eV": 19556, "eV_Å²": {"r²SCAN": 1470.0, "ZBL": 1600.0}}}}, {"energy_eV": 3000, "area_Å²": {"r²SCAN": 0.349, "LDA": 0.349, "PBE0": 0.349, "ωB97M-V": 0.349, "Hartree–Fock": 0.349, "MP2": 0.35, "CCSD(T)": 0.35, "ZBL": 0.385, "Kr–C": 0.361, "Molière": 0.388}, "formulas'_errors_in_%_of_r²SCAN's_area": {"ZBL": 10.1, "Kr–C": 3.4, "Molière": 11.1}, "nuclear_stopping": {"B on Hg": {"energy_in_the_laboratory_eV": 3162, "eV_Å²": {"r²SCAN": 107.0, "ZBL": 118.0}}, "Hg on B": {"energy_in_the_laboratory_eV": 58668, "eV_Å²": {"r²SCAN": 1990.0, "ZBL": 2190.0}}}}]}, "electronic_states": {"about": "In r²SCAN. The screening is the energy as a share of the bare nuclei's repulsion. The spin is the excess of electrons with one spin over those with the other, or 2S. Where S² is well over S(S + 1), the determinant mixes several spin states, and its spin needn't be the true ground state's. Other methods' spins are given where their lowest configuration's differs. A dipole is positive if the second atom's end is. The next configuration's energy is over the lowest's, and is given only where one that was run lies within 1 eV. It has to differ in its numbers of σ, π, δ or φ electrons, or of doubly filled orbitals.", "values": [{"distance_Å": 0.2, "screening": 0.221, "electrons": "30 σ, 35 π, 16 δ, 4 φ", "spin": 1, "S²": 0.76, "highest_filled_level_eV": -5.67, "dipole_D": -0.22, "starts_tried": 5}, {"distance_Å": 0.25, "screening": 0.17, "electrons": "30 σ, 35 π, 16 δ, 4 φ", "spin": 1, "S²": 0.76, "highest_filled_level_eV": -5.6, "dipole_D": -0.5, "starts_tried": 6}, {"distance_Å": 0.3, "screening": 0.135, "electrons": "30 σ, 35 π, 16 δ, 4 φ", "spin": 1, "S²": 0.76, "highest_filled_level_eV": -5.3, "dipole_D": -0.77, "starts_tried": 6}, {"distance_Å": 0.35, "screening": 0.107, "electrons": "30 σ, 35 π, 16 δ, 4 φ", "spin": 1, "S²": 0.76, "highest_filled_level_eV": -5.0, "dipole_D": -0.71, "starts_tried": 6}, {"distance_Å": 0.4, "screening": 0.0854, "electrons": "30 σ, 35 π, 16 δ, 4 φ", "spin": 1, "S²": 0.76, "highest_filled_level_eV": -4.85, "dipole_D": -0.53, "starts_tried": 8}, {"distance_Å": 0.45, "screening": 0.0692, "electrons": "30 σ, 35 π, 16 δ, 4 φ", "spin": 1, "S²": 0.76, "highest_filled_level_eV": -4.79, "dipole_D": -0.43, "starts_tried": 8}, {"distance_Å": 0.5, "screening": 0.0569, "electrons": "30 σ, 35 π, 16 δ, 4 φ", "spin": 1, "S²": 0.76, "highest_filled_level_eV": -4.77, "dipole_D": -0.38, "starts_tried": 10}, {"distance_Å": 0.6, "screening": 0.0394, "electrons": "31 σ, 34 π, 16 δ, 4 φ", "spin": 3, "S²": 3.75, "highest_filled_level_eV": -5.26, "dipole_D": -1.51, "starts_tried": 11}, {"distance_Å": 0.7, "screening": 0.027, "electrons": "32 σ, 33 π, 16 δ, 4 φ", "spin": 1, "S²": 0.76, "highest_filled_level_eV": -4.41, "dipole_D": -2.11, "starts_tried": 10}, {"distance_Å": 0.8, "screening": 0.0184, "electrons": "32 σ, 33 π, 16 δ, 4 φ", "spin": 1, "S²": 0.75, "highest_filled_level_eV": -4.33, "dipole_D": -1.2, "starts_tried": 9}, {"distance_Å": 0.9, "screening": 0.0126, "electrons": "32 σ, 33 π, 16 δ, 4 φ", "spin": 1, "S²": 0.75, "highest_filled_level_eV": -4.37, "dipole_D": -0.59, "next_configuration_eV": 0.93, "starts_tried": 9}, {"distance_Å": 1.0, "screening": 0.00876, "electrons": "32 σ, 33 π, 16 δ, 4 φ", "spin": 1, "S²": 0.75, "highest_filled_level_eV": -4.46, "dipole_D": -0.05, "next_configuration_eV": 0.82, "starts_tried": 9}, {"distance_Å": 1.1, "screening": 0.0061, "electrons": "32 σ, 33 π, 16 δ, 4 φ", "spin": 1, "S²": 0.75, "highest_filled_level_eV": -4.55, "dipole_D": 0.42, "next_configuration_eV": 0.7, "starts_tried": 9}, {"distance_Å": 1.2, "screening": 0.00423, "electrons": "32 σ, 33 π, 16 δ, 4 φ", "spin": 1, "S²": 0.75, "highest_filled_level_eV": -4.62, "dipole_D": 0.81, "spin_in_other_methods": {"Hartree–Fock": 3}, "next_configuration_eV": 0.59, "starts_tried": 9}, {"distance_Å": 1.3, "screening": 0.0029, "electrons": "32 σ, 33 π, 16 δ, 4 φ", "spin": 1, "S²": 0.76, "highest_filled_level_eV": -4.67, "dipole_D": 1.12, "spin_in_other_methods": {"Hartree–Fock": 3}, "next_configuration_eV": 0.52, "starts_tried": 10}, {"distance_Å": 1.4, "screening": 0.00193, "electrons": "32 σ, 33 π, 16 δ, 4 φ", "spin": 1, "S²": 0.76, "highest_filled_level_eV": -4.69, "dipole_D": 1.35, "spin_in_other_methods": {"Hartree–Fock": 3}, "next_configuration_eV": 0.49, "starts_tried": 10}, {"distance_Å": 1.5, "screening": 0.00124, "electrons": "32 σ, 33 π, 16 δ, 4 φ", "spin": 1, "S²": 0.76, "highest_filled_level_eV": -4.69, "dipole_D": 1.52, "spin_in_other_methods": {"Hartree–Fock": 3}, "next_configuration_eV": 0.52, "starts_tried": 11}, {"distance_Å": 1.6, "screening": 0.000741, "electrons": "32 σ, 33 π, 16 δ, 4 φ", "spin": 1, "S²": 0.76, "highest_filled_level_eV": -4.67, "dipole_D": 1.62, "spin_in_other_methods": {"Hartree–Fock": 3}, "next_configuration_eV": 0.59, "starts_tried": 11}, {"distance_Å": 1.8, "screening": 0.000154, "electrons": "32 σ, 33 π, 16 δ, 4 φ", "spin": 1, "S²": 0.76, "highest_filled_level_eV": -4.59, "dipole_D": 1.7, "next_configuration_eV": 0.84, "starts_tried": 11}, {"distance_Å": 2.0, "screening": -0.000107, "electrons": "32 σ, 33 π, 16 δ, 4 φ", "spin": 1, "S²": 0.76, "highest_filled_level_eV": -4.5, "dipole_D": 1.66, "starts_tried": 11}, {"distance_Å": 2.2, "screening": -0.000201, "electrons": "32 σ, 33 π, 16 δ, 4 φ", "spin": 1, "S²": 0.76, "highest_filled_level_eV": -4.43, "dipole_D": 1.57, "next_configuration_eV": 0.79, "starts_tried": 10}]}, "convergence_with_the_basis": [{"distance_Å": 0.3, "r²SCAN_eV": {"double_zeta": 2595.8, "triple_zeta": 2586.0, "quadruple_zeta": 2584.2}, "triple_over_quadruple_in_%": 0.1}, {"distance_Å": 0.6, "r²SCAN_eV": {"double_zeta": 382.9, "triple_zeta": 378.3, "quadruple_zeta": 377.6}, "triple_over_quadruple_in_%": 0.2}, {"distance_Å": 1.1, "r²SCAN_eV": {"double_zeta": 33.03, "triple_zeta": 31.94, "quadruple_zeta": 31.8}, "triple_over_quadruple_in_%": 0.4}, {"distance_Å": 1.6, "r²SCAN_eV": {"double_zeta": 2.938, "triple_zeta": 2.666, "quadruple_zeta": 2.638}, "triple_over_quadruple_in_%": 1.1}], "against_VASP": {"about": "How close VASP's PAW files can come. These are other runs than those above: r²SCAN without spin and with Fermi smearing of 0.3 eV, for the pair and its atoms, so that both codes treat spin and occupations alike. The values are free energies. VASP had its PBE-made files, a cubic box of 11 Å and the stated cutoff. Its error is against PySCF with all electrons, and includes those of its frozen cores, its overlapping spheres, its cutoff and its box, and that of PySCF's basis. The box's reached 3.5% in tests with Cs, at 3 eV. VASP's error is given as a percentage only where the all-electron repulsion is over 3 eV. A null is a run that didn't converge or finish, as VASP's may not where its spheres overlap far.", "values": [{"distance_Å": 0.8, "all_electrons_eV": 132.3, "VASP_eV": {"B and Hg at 400 eV": 121.4, "B_h_GW and Hg_sv_GW at 900 eV": 98.37}, "error_in_%": {"B and Hg at 400 eV": -8.3, "B_h_GW and Hg_sv_GW at 900 eV": -25.6}}, {"distance_Å": 0.9, "all_electrons_eV": 80.58, "VASP_eV": {"B and Hg at 400 eV": 81.05, "B_h_GW and Hg_sv_GW at 900 eV": 67.98}, "error_in_%": {"B and Hg at 400 eV": 0.6, "B_h_GW and Hg_sv_GW at 900 eV": -15.6}}, {"distance_Å": 1.0, "all_electrons_eV": 50.13, "VASP_eV": {"B and Hg at 400 eV": 53.52, "B_h_GW and Hg_sv_GW at 900 eV": 46.4}, "error_in_%": {"B and Hg at 400 eV": 6.8, "B_h_GW and Hg_sv_GW at 900 eV": -7.4}}, {"distance_Å": 1.1, "all_electrons_eV": 31.61, "VASP_eV": {"B and Hg at 400 eV": 34.79, "B_h_GW and Hg_sv_GW at 900 eV": 30.83}, "error_in_%": {"B and Hg at 400 eV": 10.1, "B_h_GW and Hg_sv_GW at 900 eV": -2.5}}, {"distance_Å": 1.2, "all_electrons_eV": 19.98, "VASP_eV": {"B and Hg at 400 eV": 22.2, "B_h_GW and Hg_sv_GW at 900 eV": 19.95}, "error_in_%": {"B and Hg at 400 eV": 11.1, "B_h_GW and Hg_sv_GW at 900 eV": -0.2}}, {"distance_Å": 1.3, "all_electrons_eV": 12.51, "VASP_eV": {"B and Hg at 400 eV": 13.87, "B_h_GW and Hg_sv_GW at 900 eV": 12.58}, "error_in_%": {"B and Hg at 400 eV": 10.9, "B_h_GW and Hg_sv_GW at 900 eV": 0.6}}, {"distance_Å": 1.4, "all_electrons_eV": 7.64, "VASP_eV": {"B and Hg at 400 eV": 8.441, "B_h_GW and Hg_sv_GW at 900 eV": 7.694}, "error_in_%": {"B and Hg at 400 eV": 10.5, "B_h_GW and Hg_sv_GW at 900 eV": 0.7}}, {"distance_Å": 1.5, "all_electrons_eV": 4.467, "VASP_eV": {"B and Hg at 400 eV": 4.945, "B_h_GW and Hg_sv_GW at 900 eV": 4.5}, "error_in_%": {"B and Hg at 400 eV": 10.7, "B_h_GW and Hg_sv_GW at 900 eV": 0.7}}, {"distance_Å": 1.6, "all_electrons_eV": 2.413, "VASP_eV": {"B and Hg at 400 eV": 2.712, "B_h_GW and Hg_sv_GW at 900 eV": 2.439}}, {"distance_Å": 1.8, "all_electrons_eV": 0.292, "VASP_eV": {"B and Hg at 400 eV": 0.422, "B_h_GW and Hg_sv_GW at 900 eV": 0.317}}, {"distance_Å": 2.0, "all_electrons_eV": -0.463, "VASP_eV": {"B and Hg at 400 eV": -0.399, "B_h_GW and Hg_sv_GW at 900 eV": -0.44}}]}, "run_times": ["a free atom's levels in PySCF, in r²SCAN and then Hartree–Fock, to choose its frozen core, 2 runs (1 atoms): 2 to 8 s each on 16 vCPUs (AMD EPYC).", "all-electron runs of a free atom in PySCF: a search of its configurations in r²SCAN, and then LDA, PBE0, ωB97M-V, Hartree–Fock, MP2 and CCSD(T), 2 runs (1 atoms): 5 to 48 s each on 16 vCPUs (AMD EPYC, Intel Xeon).", "all-electron runs of the pair at each distance in PySCF: a search of its configurations in r²SCAN, and then LDA, PBE0, ωB97M-V, Hartree–Fock, MP2 and CCSD(T) (2 atoms): 1,238 s on 32 vCPUs (AMD EPYC).", "a search of the pair's configurations, in all-electron Hartree–Fock in PySCF (2 atoms): 1,297 s on 16 vCPUs (AMD EPYC).", "all-electron r²SCAN single points without spin in PySCF, of the pair and its atoms (2 atoms): 80 s on 16 vCPUs (AMD EPYC)."]}